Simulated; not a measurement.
{"formula": "Ca2Pt4Zn3Ga", "space_group": "P-4m2", "property": "orbital make-up of the electronic states", "method": {"name": "r²SCAN, with Löwdin's projections of the states", "program": "our DFT code", "known_error": "In our tests on 61 crystals, our DFT code and VASP agreed within 0.05 eV on a centre and 1 point on a share nine times in ten, but another choice of orbitals often changes a share by 10 to 60% of itself, and typically moves a centre by 0.1 eV, or by 0.3 for an early metal's d and 0.7 for a metal's p."}, "notes": ["Our DFT code projects the states on free atoms' orbitals, made orthogonal by Löwdin's method, and our own script averages over energy, so counts and shares are approximate.", "A shell's centre is the mean energy of the middle 80% of its filled states, over all its element's atoms, and its marks are the means around their 10% and 90% points. Its count includes its share of the bonds, so a formally empty shell has one too.", "In our tests against measurement (in arXiv:1505.05245 and arXiv:2007.11150), r²SCAN put the d states of Zn and Cd 1.6 to 3.2 eV too high.", "Energies are from the Fermi level, and states are counted down to −12 eV, or −17 for Zn 3d, Ga 4s and Ga 4p. A shell may have gaps between its marks, so its centre is a mean and needn't be a level. Weight in a distant band can pull a mark far out, and the centre too.", "Densities of states are of both spins, and are converged to about 5%, except beside narrow peaks and in dips. Those at the Fermi level are averaged over about 0.1 eV, so beside a steep edge they take in its tail.", "The empty d shell of Ca is projected on for the shares, and not for the counts.", "The d shell of Ca is wide enough to take in part of the neighbours' states, so its weight at the Fermi level can be too high.", "These states are calculated without spin–orbit coupling, which would split Pt 5d."], "caution": "Some of these results are doubtful; see the notes after them.", "structure": {"cell": {"a": 4.179, "c": 10.578}, "sites": [["Ca", "2g", 0, 0.5, 0.2392], ["Pt", "1a", 0, 0, 0], ["Pt", "1b", 0.5, 0.5, 0], ["Pt", "2g", 0, 0.5, 0.6334], ["Zn", "1c", 0.5, 0.5, 0.5], ["Zn", "2g", 0, 0.5, 0.8666], ["Ga", "1d", 0, 0, 0.5]], "relaxed_in": "r²SCAN", "starting_structure": "a calculated one from the Alexandria database"}, "values": {"filled_shells": {"Pt 5d": {"electrons_per_atom": 9.3, "centre_eV": -3.28, "lower_mark_eV": -5.3, "upper_mark_eV": -1.9}, "Zn 3d": {"electrons_per_atom": 10.0, "centre_eV": -7.29, "lower_mark_eV": -7.5, "upper_mark_eV": -6.5}, "Ga 4s": {"electrons_per_atom": 1.5, "centre_eV": -6.68, "lower_mark_eV": -9.1, "upper_mark_eV": -1.3}, "Ga 4p": {"electrons_per_atom": 2.5, "centre_eV": -3.71, "lower_mark_eV": -6.9, "upper_mark_eV": -0.5}}, "states_at_the_fermi_level_per_eV_per_atom": 0.33, "mean_states_per_eV_per_atom_in_ranges_from_the_fermi_level": {"−1.5 to 0 eV": 0.31, "−0.3 to 0 eV": 0.35, "0 to 0.3 eV": 0.33, "0 to 1.5 eV": 0.41}, "shares_at_the_fermi_level_percent": {"Pt 5d": 21, "Ga 4p": 17, "Ca 3d": 16, "Ga 4s": 2, "Zn 3d": 1, "the rest": 42}, "states_at_the_fermi_level_per_eV_per_atom_of_its_element": {"Ca 3d": 0.26, "Pt 5d": 0.17, "Zn 3d": 0.009, "Ga 4s": 0.07, "Ga 4p": 0.57}}, "ground_state": {"method": "r²SCAN", "program": "our DFT code", "energy_above_hull_meV_per_atom": 38, "magnetic_order": "none"}, "notes_on_the_results": {"notes": ["Within 1.5 eV of the Fermi level the density of states, per eV and atom and averaged over about 0.1 eV, is highest (0.55) at +1.10 eV. Within 1.5 eV of the Fermi level it is lowest (0.22) at −0.50 eV.", "The rest of the states lies in shells that aren't named, such as most elements' outer s, or in no orbital, as between the atoms. At the Fermi level it is so large that the named shells are a poor description. Most metals' empty p shells aren't projected on, so their neighbours' counts and shares take in part of that weight."]}, "run_times": {"this_property": ["Our DFT code, r²SCAN single point with density of states, 2 runs (10 atoms, 324 k-points, 1,792-point k-mesh for the density of states): 33 to 34 s each on 16 vCPUs (AMD EPYC).", "Of these, the runs added for the analysis of the shells (methods run: r²SCAN) used 8.8 vCPU-minutes.", "Of these, the runs added for the analysis of the Fermi level (methods run: r²SCAN) used 9.1 vCPU-minutes.", "A calculation may also rest on runs that weren't added for it."]}}